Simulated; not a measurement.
{"formula": "K2NaCuF6", "space_group": "Fm-3m", "property": "magnetic ordering temperature, exchange couplings and magnons", "method": {"name": "r²SCAN fit to collinear orders' energies, with a classical Monte Carlo", "program": "The DFT code and UppASD 6.0.2", "known_error": "Our tests had too few crystals with such spins to give its error."}, "notes": ["These values belong to the calculated collinear order, which may well not be the real one, and another order would have others.", "The couplings are from the energies of collinear orders, with the relaxed crystal held. 10 runs were made, in cells of up to 40 atoms. The k-meshes have 16 to 36 points.", "The Curie–Weiss temperature is much rougher than an ordering temperature, and can have the wrong sign where couplings compete.", "With the same couplings, quantum spins S would have mean-field and Curie–Weiss temperatures (S + 1)/S times as large as these classical ones.", "The remaining notes are on the crystal's structure and ground state.", "r²SCAN can choose the wrong magnetic order, or give one to a crystal that really has none."], "caution": "Some of these results are doubtful; see the notes after them.", "values": {"neel_temperature_K": null}, "structure": {"cell": {"a": 8.187}, "sites": [["K", "8c", 0.25, 0.25, 0.25], ["Na", "4a", 0, 0, 0], ["Cu", "4b", 0.5, 0.5, 0.5], ["F", "24e", 0.2695, 0, 0]], "relaxed_in": "r²SCAN", "starting_structure": "a calculated one from the Materials Project"}, "ground_state": {"method": "r²SCAN", "program": "dft", "energy_above_hull_meV_per_atom": 0, "magnetic_order": "antiferromagnetic"}, "notes_on_the_results": {"notes": ["This fit gave KCuF₃ five times its measured temperature, so with spins on Cu none of the figures below is given as a value.", "They are fitted to E = −Σ J e·e over pairs of unit vectors, so a positive J favours parallel spins. There are 2 couplings, out to 8.2 Å, which take in those of longer bonds. The fit misses the energies by 0.00 meV per spin, where those energies span 3.1 meV per spin. The spins are Cu 2.0 μB, by the orders' net moments. One of the orders lies 0.07 meV per spin below the calculated order.", "The chief couplings in meV, each with the first atom's number of such neighbours and how their spins lie: Cu–Cu −0.38 (12 at 5.79 Å, 67% opposed), −0.04 (6 at 8.19 Å, parallel).", "All of one atom's couplings add up to: Cu +1.31 meV. In such a sum each counts as positive where it favours this order. In the model, parallel spins lie 3.1 meV per spin above this order, with the structure held.", "Cooled in UppASD, the model ends in another collinear order, 0.07 meV per spin below this order. That gain is 10.1% of the cooled state's energy. In that state the Cu–Cu pairs at 5.79 Å that are opposed in this order have a mean cosine of −0.50, and the Cu–Cu pairs at 5.79 Å that are parallel in this order have a mean cosine of 0.00.", "In a classical Monte Carlo (UppASD) the cooled state orders at 2.1 K, against 5.6 K in mean field. That state isn't the collinear order that was calculated. The Curie–Weiss temperature is −19 K.", "The remaining notes are on the crystal's structure and ground state.", "Without a U, the gap in r²SCAN of a compound with moments on an open d shell can be several times too narrow."]}, "run_times": {"this_property": ["r²SCAN single point, 8 runs (spin-polarised): from 12 s (20 atoms, 36 k-points) to 30 s (40 atoms, 16 k-points) on 4 vCPUs (AMD EPYC), summing to 2.5 min.", "r²SCAN single point, 2 runs (40 atoms, 16 k-points, spin-polarised): 9 to 10 s each on 16 vCPUs (AMD EPYC).", "UppASD, classical Heisenberg Monte Carlo temperature scan with the model's ground state (2 spins and 18 couplings per cell, supercells of some thousands of spins): 23 s on 16 vCPUs (AMD EPYC).", "Together these used 21 vCPU-minutes."]}}